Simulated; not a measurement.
{"formula": "Pb3ZrTi2O9", "space_group": "Pmm2", "property": "point defect", "of": {"defect": "Zr vacancy"}, "method": {"name": "HSE06 supercell at one k-point, with the atoms held where r²SCAN left them after a search in PBEsol, and corrected for its size", "program": "VASP 6.6.1, with our DFT code for the band gap and the permittivities, and pydefect 0.10.1 for the correction"}, "notes": ["Charges from +4 to −4 were calculated, in a supercell of 90 atoms whose images lie 9.6 Å apart. There, at one mean-value k-point, away from Γ, VASP relaxed 62 defect structures with PBEsol, and then, with r²SCAN, the best at each charge that the defect held. A relaxation stops, often at its first step in the second functional, once it is predicted to gain under 4 meV more in the first or 8 meV in the second, and that gain is counted. One that runs out of steps may have up to 50 meV left. The size correction (after Kumagai and Oba) uses a static permittivity of 18 to 131 by axis.", "Each charge's spin was chosen at a k-point that splits degenerate levels, and in PBEsol unless another came close there, so a higher one may be the true one. Only the nearest neighbours are listed, so longer bonds may be left out.", "In such a compound of Pb and Ti, HSE06's gap may be too wide as well as too narrow, and the levels' depths err with it.", "The remaining notes are on the crystal's structure and ground state.", "The gap in r²SCAN is typically 20 to 30% too narrow, by our tests."], "caution": "Some of these results are doubtful; see the notes after them.", "structure": {"cell": {"a": 3.965, "b": 11.792, "c": 4.367}, "sites": [["Pb", "1a", 0, 0, 0], ["Pb", "2g", 0, 0.3251, 0.0011], ["Zr", "1d", 0.5, 0.5, 0.5586], ["Ti", "2h", 0.5, 0.1622, 0.5511], ["O", "1b", 0, 0.5, 0.6613], ["O", "1c", 0.5, 0, 0.6529], ["O", "1d", 0.5, 0.5, 0.1114], ["O", "2g", 0, 0.1625, 0.6438], ["O", "2h", 0.5, 0.163, 0.1517], ["O", "2h", 0.5, 0.3231, 0.6486]], "relaxed_in": "r²SCAN", "starting_structure": "a calculated one from the Materials Project"}, "values": {"host_band_gap_eV": 3.39, "stable_charges": [0, -2, -4], "further_charges_may_be_stable": true, "transition_levels": [{"charges": "0/-2", "above_valence_band_eV": 0.62, "below_conduction_band_eV": 2.77}, {"charges": "-2/-4", "above_valence_band_eV": 0.7, "below_conduction_band_eV": 2.69}]}, "ground_state": {"method": "r²SCAN", "program": "our DFT code", "energy_above_hull_meV_per_atom": 23, "magnetic_order": "none"}, "notes_on_the_results": {"notes": ["VASP then ran HSE06 on five of the defect's structures and on the perfect cell, with the atoms held. Those are the states that were stable in r²SCAN or might become so, and the hybrid hasn't tested any other charge. The valence-band top is the perfect cell's highest level, moved by r²SCAN's step from its k-point to the true top, and the gap of 3.4 eV is HSE06's by our DFT code. These values leave out spin–orbit coupling, which narrows the ground state's gap by 0.02 eV.", "As the Fermi level rises through the gap, the defect's charge goes from 0 to −2, then −4. (0/−2) lies 0.62 eV above the valence-band top and 2.77 eV below the conduction-band bottom. It takes more than one electron at once, but there the charge −1 lies 0.07 eV higher, so near that a negative U isn't shown. (−2/−4) lies 0.70 eV above the valence-band top and 2.69 eV below the conduction-band bottom. It takes more than one electron at once (negative U), and there the charge −3 lies 0.47 eV higher. No positive state was found to be stable in the gap.", "Counting from the valence-band top, the study from r²SCAN's energies, in the same gap, has (0/−2) at 0.57 eV; (−2/−4) at 0.61 eV.", "At a charge of −4, one Pb atom nearby moves 1.1 Å towards the site, and then has 3 O at 2.22 to 2.51 Å, while 3 other Pb atoms move 0.6 to 1.0 Å towards the site. At a charge of −2, one O atom nearby moves 2.3 Å, and then has 1 O at 1.47 Å. At a charge of 0, with two unpaired electrons and 90% of the atoms' spin on two O, one O atom nearby moves 1.4 Å, and then has 1 O at 1.24 Å.", "At a charge of 0, HSE06 leaves a force of 1.8 eV/Å, net of any in the perfect cell, on an atom, so that state might gain up to some tenths of an eV by relaxing.", "At a charge of +2, 0 and −2 at least one starting structure didn't settle, or rearranged the whole cell, and is left out. At a charge of −2 or above, the vacancy's holes can bond the anions around it in many ways. So further starting structures brought those anions together, or moved one towards the empty site. The most promising new structures, if any, were also relaxed in r²SCAN, and count where it finds them clearly lower. A still lower one isn't ruled out. At a charge of +1, r²SCAN's own state would be stable. It is left out, since this method can't put a further hole's energy on the same footing as the trapped first one's, so the defect may well turn positive.", "The study in r²SCAN has these doubts, which the hybrid hasn't tested. With the Fermi level at the valence-band top, Ti on Zr's site and a distant vacancy of Ti together cost 0.6 eV less, so there this vacancy may turn into such a pair.", "Another form of this crystal is 2 meV per atom lower, so this one may be unstable to a distortion that this supercell can't hold."], "on_the_method": {"known_error": "This sort of defect wasn't checked systematically, but donors' levels deeper than 0.1 eV were 0.3 eV from measured ones on average, and anion vacancies' 0.5 eV."}}, "run_times": {"this_property": ["Our DFT code, r²SCAN single point (15 atoms, 50 k-points): 11 s on 4 vCPUs (AMD EPYC).", "Our DFT code, HSE06 single point with band energies (15 atoms, 50 k-points, bands at 5 k-points): 1.9 min on 16 vCPUs (AMD EPYC).", "Our DFT code, r²SCAN single point with band energies (15 atoms, 96 k-points, bands at 4 k-points): 15 s on 4 vCPUs (AMD EPYC).", "Our DFT code, r²SCAN DFPT Γ-point phonons, permittivity and Born charges with their ground state (15 atoms, 72 k-points, further k-points of its own for the field's response): 53 s on 16 vCPUs (AMD EPYC).", "Our DFT code, r²SCAN DFPT Γ-point phonons with their ground state (15 atoms, 288 k-points): 2.2 min on 16 vCPUs (AMD EPYC).", "pydefect, finite-size charge corrections, 71 runs: 2 to 13 s each on 4 vCPUs (AMD EPYC), summing to 4.3 min.", "Its runs, timed or not, include those on the perfect crystal, and the semilocal search for the defect's structures."]}}